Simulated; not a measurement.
{"formula": "Pd8In2Te", "space_group": "P4/mmm", "property": "orbital make-up of the electronic states", "method": {"name": "r²SCAN, with Löwdin's projections of the states", "program": "our DFT code", "known_error": "In our tests on 61 crystals, our DFT code and VASP agreed within 0.05 eV on a centre and 1 point on a share nine times in ten, but another choice of orbitals often changes a share by 10 to 60% of itself, and typically moves a centre by 0.1 eV, or by 0.3 for an early metal's d and 0.7 for a metal's p."}, "notes": ["Our DFT code projects the states on free atoms' orbitals, made orthogonal by Löwdin's method, and our own script averages over energy, so counts and shares are approximate.", "A shell's centre is the mean energy of the middle 80% of its filled states, over all its element's atoms, and its marks are the means around their 10% and 90% points. Its count includes its share of the bonds, so a formally empty shell has one too.", "Energies are from the Fermi level, and states are counted down to −12 eV, or −17 for In 5s, In 5p, Te 5s and Te 5p. A shell may have gaps between its marks, so its centre is a mean and needn't be a level. Weight in a distant band can pull a mark far out, and the centre too.", "Densities of states are of both spins, and are converged to about 5%, except beside narrow peaks and in dips. Those at the Fermi level are averaged over about 0.1 eV, so beside a steep edge they take in its tail.", "The rest of the states lies in shells that aren't named, such as most elements' outer s, or in no orbital, as between the atoms. Most metals' empty p shells aren't projected on, so their neighbours' counts and shares take in part of that weight.", "These states are calculated without spin–orbit coupling, which would split In 5p and Te 5p."], "structure": {"cell": {"a": 4.056, "c": 11.309}, "sites": [["Pd", "2e", 0, 0.5, 0.5], ["Pd", "2g", 0, 0, 0.3267], ["Pd", "4i", 0, 0.5, 0.1535], ["In", "2h", 0.5, 0.5, 0.3293], ["Te", "1a", 0, 0, 0]], "relaxed_in": "r²SCAN", "starting_structure": "a calculated one, made by putting other elements into a structure from the Materials Project or the Crystallography Open Database and relaxing it with the learned potential PET-OMat"}, "values": {"filled_shells": {"Pd 4d": {"electrons_per_atom": 9.3, "centre_eV": -2.8, "lower_mark_eV": -4.6, "upper_mark_eV": -1.1}, "In 5s": {"electrons_per_atom": 1.1, "centre_eV": -6.0, "lower_mark_eV": -7.8, "upper_mark_eV": -0.8}, "In 5p": {"electrons_per_atom": 1.9, "centre_eV": -3.75, "lower_mark_eV": -5.8, "upper_mark_eV": -1.3}, "Te 5s": {"electrons_per_atom": 1.7, "centre_eV": -13.0, "lower_mark_eV": -13.5, "upper_mark_eV": -6.9}, "Te 5p": {"electrons_per_atom": 4.0, "centre_eV": -4.98, "lower_mark_eV": -6.6, "upper_mark_eV": -1.0}}, "states_at_the_fermi_level_per_eV_per_atom": 0.27, "mean_states_per_eV_per_atom_in_ranges_from_the_fermi_level": {"−1.5 to 0 eV": 0.86, "−0.3 to 0 eV": 0.28, "0 to 0.3 eV": 0.26, "0 to 1.5 eV": 0.36}, "shares_at_the_fermi_level_percent": {"Pd 4d": 50, "Te 5p": 16, "In 5p": 8, "In 5s": 7, "Te 5s": 1, "the rest": 17}, "states_at_the_fermi_level_per_eV_per_atom_of_its_element": {"Pd 4d": 0.19, "In 5s": 0.11, "In 5p": 0.12, "Te 5s": 0.02, "Te 5p": 0.48}}, "ground_state": {"method": "r²SCAN", "program": "our DFT code", "energy_above_hull_meV_per_atom": 0, "magnetic_order": "none"}, "notes_on_the_results": {"notes": ["Within 1.5 eV of the Fermi level the density of states, per eV and atom and averaged over about 0.1 eV, is highest (1.59) at the lower end of that range. Within 1.5 eV of the Fermi level it is lowest (0.26) at +0.15 eV."]}, "run_times": {"this_property": ["Our DFT code, r²SCAN single point with density of states (11 atoms, 324 k-points, 1,536-point k-mesh for the density of states): 24 s on 16 vCPUs (AMD EPYC)."]}}